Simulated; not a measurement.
{"formula": "NbPd2Pt", "space_group": "I4/mmm", "property": "Bader charges", "method": {"name": "r²SCAN, with Bader's analysis of the density", "program": "our DFT code", "known_error": "In our tests on over 100 crystals, our DFT code's and VASP's mean charges of an element differed by 0.01 e in the median, and by about 0.3 e at most, in perchlorates, where our DFT code's match a calculation with all the electrons."}, "notes": ["A Bader charge is not an oxidation state: in a salt it's usually smaller, and in an alloy it also counts how the atoms share the space.", "Our own script averages the atoms' charges, and gives any maximum of the density on a bond between two like atoms of a non-metal or metalloid to those atoms.", "Electrons between the atoms, as in an electride, count as an atom's unless the density has a maximum there.", "The values leave out spin–orbit coupling."], "values": {"mean_charges_e": {"Nb": 1.57, "Pd": -0.37, "Pt": -0.84}, "mean_basin_volumes_Å3": {"Nb": 12.5, "Pd": 15.4, "Pt": 18.2}}, "structure": {"cell": {"a": 3.89, "c": 8.147}, "sites": [["Nb", "2a", 0, 0, 0], ["Pd", "4d", 0, 0.5, 0.25], ["Pt", "2b", 0, 0, 0.5]], "relaxed_in": "r²SCAN", "starting_structure": "a calculated one from the Alexandria database"}, "ground_state": {"method": "r²SCAN", "program": "our DFT code", "energy_above_hull_meV_per_atom": 18, "magnetic_order": "none"}, "notes_on_the_results": {"notes": ["The remaining notes are on the crystal's structure and ground state.", "Another structure of this formula, one from OQMD in space group Pmmn, lies 12 meV per atom below the crystal."]}, "run_times": {"this_property": ["Our DFT code, r²SCAN single point with Bader charges (4 atoms, 3,456 k-points): 26 s on 4 vCPUs (Intel Xeon)."]}}